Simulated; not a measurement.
{"formula": "Zr2IrPdCu2Al2", "space_group": "P-4m2", "property": "Bader charges", "method": {"name": "r²SCAN, with Bader's analysis of the density", "program": "our DFT code", "known_error": "In our tests on over 100 crystals, our DFT code's and VASP's mean charges of an element differed by 0.01 e in the median, and by about 0.3 e at most, in perchlorates, where our DFT code's match a calculation with all the electrons."}, "notes": ["A Bader charge is not an oxidation state: in a salt it's usually smaller, and in an alloy it also counts how the atoms share the space.", "Our own script averages the atoms' charges, and gives any maximum of the density on a bond between two like atoms of a non-metal or metalloid to those atoms.", "Electrons between the atoms, as in an electride, count as an atom's unless the density has a maximum there.", "The values leave out spin–orbit coupling."], "structure": {"cell": {"a": 4.459, "c": 6.31}, "sites": [["Zr", "2g", 0, 0.5, 0.2479], ["Ir", "1a", 0, 0, 0], ["Pd", "1c", 0.5, 0.5, 0.5], ["Cu", "1b", 0.5, 0.5, 0], ["Cu", "1d", 0, 0, 0.5], ["Al", "2g", 0, 0.5, 0.7543]], "relaxed_in": "r²SCAN", "starting_structure": "a calculated one from the Open Quantum Materials Database"}, "values": {"mean_charges_e": {"Zr": 1.63, "Ir": -2.71, "Pd": -1.84, "Cu": -0.66, "Al": 1.31}, "mean_basin_volumes_Å3": {"Zr": 12.9, "Ir": 27.0, "Pd": 22.8, "Cu": 15.5, "Al": 9.4}}, "ground_state": {"method": "r²SCAN", "program": "our DFT code", "energy_above_hull_meV_per_atom": 76, "magnetic_order": "none"}, "run_times": {"this_property": ["Our DFT code, r²SCAN single point with Bader charges (8 atoms, 720 k-points): 42 s on 4 vCPUs (AMD EPYC)."]}}